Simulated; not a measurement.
{"formula": "Bi2CoO5", "space_group": "C2/c", "property": "effective masses", "method": {"name": "r²SCAN+U without spin–orbit coupling or phonons, as the bare bands' conductivity masses, averaged over each edge's carriers at 300 K", "program": "The DFT code and BoltzTraP2 26.3.1", "known_error": "We have no test on magnets, whose masses depend strongly on the functional and the U."}, "notes": ["A carrier's mass is the harmonic mean over directions.", "The distance to the next band is the least at one k-point, among the states within 0.1 eV of the edge.", "The moments are held in their order, which a real crystal may have lost at 300 K. Another order, even of nearly the same energy, can halve or double a heavy mass.", "These masses can depend strongly on the U, and with the same U two codes differed by a quarter in one of our tests. Real carriers in such a crystal may hop as small polarons, which are left out.", "The remaining notes are on the crystal's structure and ground state.", "A non-collinear magnetic order, of which none was calculated, may be lower.", "In our tests on oxides, the gap in r²SCAN with a U missed measured ones by 0.5 eV on average, and was about as often too wide as too narrow.", "r²SCAN+U can choose the wrong magnetic order, or give one to a crystal that really has none."], "caution": "Some of these results are doubtful; see the notes after them.", "structure": {"cell": {"a": 15.696, "b": 6.93, "c": 10.835, "beta": 123.01}, "sites": [["Bi", "8f", 0.0365, 0.2309, 0.4801], ["Bi", "8f", 0.1413, 0.38, 0.8468], ["Co", "8f", 0.1974, 0.1152, 0.3059], ["O", "8f", 0.0106, 0.3614, 0.8822], ["O", "8f", 0.0957, 0.0263, 0.1154], ["O", "8f", 0.1289, 0.3063, 0.3291], ["O", "8f", 0.1837, 0.367, 0.684], ["O", "8f", 0.2125, 0.0869, 0.9321]], "relaxed_in": "r²SCAN+U (U = 2.3 eV on Co)", "starting_structure": "a calculated one from the Alexandria database"}, "values": {"electron_mass_mₑ": 0.74, "electron_masses_by_direction_mₑ": {"at 12° from the normal to the bc plane": 0.33, "at 12° from c": 1.4, "along b": 3.2}, "electron_density_of_states_mass_mₑ": 1.1, "effective_density_of_conduction_states_at_300_K_per_cm3": 3e+19, "distance_to_the_next_conduction_band_of_its_spin_eV": 0.21, "hole_mass_mₑ": 1.7, "hole_masses_by_direction_mₑ": {"at 9° from the normal to the bc plane": 0.61, "along b": 13, "at 9° from c": 24}, "hole_density_of_states_mass_mₑ": 4.1, "effective_density_of_valence_states_at_300_K_per_cm3": 2.1e+20, "distance_to_the_next_valence_band_of_its_spin_eV": 0.0}, "ground_state": {"method": "r²SCAN+U", "program": "dft", "energy_above_hull_meV_per_atom": 133, "magnetic_order": "antiferromagnetic"}, "notes_on_the_results": {"notes": ["The gap of these bands, 0.23 eV, is well under HSE06's, 0.59, but HSE06 can overstate the gaps of such compounds, so either may be the nearer.", "The real crystal may be a metal, without these band edges.", "The magnetic cell is twice as large as the crystal's primitive cell. That folds the bands, so the next band can be the same one, brought from another wavevector.", "The remaining notes are on the crystal's structure and ground state.", "The ground state's band edges weren't searched for again with spin–orbit coupling, so its gap with that may be too wide."]}, "run_times": {"this_property": ["r²SCAN+U single point with band energies, 9 runs (64 atoms, 50 k-points, spin-polarised): from 77 s (bands at 21 k-points) to 7.6 min (bands at 160 k-points) on 16 vCPUs (AMD EPYC), summing to 47 min.", "BoltzTraP2, band interpolation and Boltzmann transport (64 atoms, 16 bands, 560 irreducible k-points): 20 s on 4 vCPUs (AMD EPYC).", "Together these used 12 vCPU-hours."]}}